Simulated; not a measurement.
{"formula": "HgTe", "space_group": "F-43m", "property": "the elastic constants, and the bulk, shear and Young's moduli", "method": {"name": "small strains, starting from the crystal as relaxed in r²SCAN+rVV10", "program": "our DFT code", "run_in": "r²SCAN+rVV10", "as_run": ["Our DFT code strained the relaxed crystal, in r²SCAN+rVV10."], "in_general": "The cell is strained slightly along each independent direction, its atoms are relaxed, and the elastic constants are read from the stresses, in the ground state's own method and magnetic order. The moduli are Hill's means for a dense polycrystal at 0 K. They say how a perfect crystal gives at first, and nothing of when it yields or breaks. Our DFT code, VASP or ABINIT gives the forces and stresses, and our own scripts fit the constants to them. Outside our DFT code they also relax the atoms, and they correct VASP's stress for its cutoff."}, "notes": ["Our DFT code strained the relaxed crystal, in r²SCAN+rVV10."], "values": {"bulk_modulus_in_GPa": 43, "shear_modulus_in_GPa": 13, "Young's_modulus_in_GPa": 36}, "structure": {"cell": {"a": 6.526}, "sites": [["Hg", "4a", 0, 0, 0], ["Te", "4c", 0.25, 0.25, 0.25]], "relaxed_in": "r²SCAN+rVV10", "starting_structure": "a measured one from the Crystallography Open Database"}, "notes_on_the_results": {"notes": ["Elastic constants in GPa (atoms relaxed under strains of about 2%): C₁₁ = 52.8, C₁₂ = 38.4, C₄₄ = 19.9.", "A polycrystal, by Hill's mean: bulk modulus 43.2 GPa, shear modulus 13.2 GPa, Young's modulus 36.1 GPa, Poisson's ratio 0.36."]}, "run_times": {"this_calculation": ["Our DFT code, r²SCAN+rVV10 relaxation in a fixed cell for the elastic constants, 2 runs (2 atoms, 18×18×18 k-mesh): 23 s (2 steps) and 28 s (3 steps) on 16 vCPUs (AMD EPYC)."]}}